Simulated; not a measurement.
{"material": "Fd-3m YNi₂(111) on Fddd TiGe₂(010)", "family": "joints between two conductors", "design": {"substrate": "TiGe2", "film": "YNi2", "fit": 1}, "method": "One abrupt interface between two stoichiometric slabs in vacuum, at 0 K, with the film strained to the substrate. Indices are on the axes of each space group's standard setting. Each crystal was relaxed beforehand in r²SCAN+rVV10 in VASP. The learned potential PET-MAD ranked its faces and endings, and with D3 chose the arrangement, and but for magnetic metals and some other magnets set the film's thinning and inner displacements and each slab's far face, which DFT holds as they are. r²SCAN+rVV10 in our DFT code (PAW, 480 eV, dipole correction) relaxed up to 6 Å on each side of the interface, and the same atoms of each slab alone, for up to three pairs of endings. The values are those of the pair with the highest work of separation less the cost of its two cuts, which is the potential's less what the bare slabs gain in DFT.", "check_against_measurements": {"summary": "The works were compared with published values for 30 pairs. The 6 pairs of solid elements, whose values rest on estimated surface energies, were 0.27 J/m² off (root mean square), but the 24 of a metal on a carbide, nitride or boride, mostly measured as liquid drops and then raised by 28% (the median by which the solid metals' calculated surface energies exceed their liquids' measured surface tensions), were 1.3 J/m² too high on average, and their differences hardly beat predicting none (1.15 against 1.26 J/m²). The work functions of 41 faces, nearly all of elements, were 0.31 eV off, and 0.11 eV too low on average. Works between other compounds, and the distance, are unchecked. About a fifth of the library was added after this comparison: most of its magnets, ordered alloys and semimetals, every crystal of over 24 atoms, and those with Pr, Nd or a noble gas.", "properties": {"work of separation": {"bar": "missed, with an error in a change of 1.18 J/m², against a bar of 0.45 and 1.44 for predicting no change", "least_change_taken_as_resolved": "1.45 J/m²"}, "contact potential": {"bar": "missed, with an error in a change of 0.41 eV, against a bar of 0.30 and 0.82 for predicting no change", "least_change_taken_as_resolved": "0.45 eV"}}}, "warnings": ["Nothing tests how far the two crystals would react in time, or whether this interface could be grown. Other faces, endings or oxygen contents can give very different values."], "caution": "Some of these results are doubtful; see the notes after them.", "substrate": {"formula": "TiGe2", "space_group": "Fddd", "lattice_lengths_A": [5.016, 8.589, 8.74], "face": "(010)", "cells_in_the_ending": 1, "outer_planes_before_relaxing": "Ge, Ti at 0.7 Å, Ge at 1.4 Å, Ge at 2.1 Å", "on_the_relaxed_bare_face": "each element's outermost atom lies at a depth of 0.0 Å for Ge and 0.7 Å for Ti", "bare_work_function_eV": 4.69}, "film": {"formula": "YNi2", "space_group": "Fd-3m", "lattice_lengths_A": [7.101, 7.101, 7.101], "face": "(111)", "cells_in_the_ending": 1, "outer_planes_before_relaxing": "Ni, Y at 0.5 Å, Ni₃ at 2.0 Å", "on_the_relaxed_bare_face": "each element's outermost atom lies at a depth of 0.0 Å for Ni and 0.1 Å for Y", "note": "The lattice lengths are the unstrained crystal's, and the bare levels the strained film's.", "bare_work_function_eV": 3.71}, "fit": "1 cell of YNi₂(111) on 1 of TiGe₂(010), with [1-10] along [100], in 21.9 Å² and 36 atoms; the film is strained by +0.5% and −0.1% in the plane and +0.0% along its normal", "values": {"work_of_separation_J_per_m2": 3.47, "shortest_distance_across_A": 2.3, "contact_potential_eV": -0.98}, "standard_errors": {}, "definitions": {"work_of_separation_J_per_m2": "The energy to part the interface into two relaxed slabs, with the film still strained.", "shortest_distance_across_A": "The shortest distance between an atom of the substrate and one of the film.", "contact_potential_eV": "The film's work function less the substrate's, on the bare faces that join."}, "search": ["the learned potential PET-MAD, with D3's dispersion, relaxed 30 placings of 3 pairs of endings, and has a work of separation of 3.81 J/m² for this one", "TiGe₂ ends, before relaxing and in one cell of its face, in Ge, Ti at 0.7 Å, Ge at 1.4 Å, Ge at 2.1 Å", "YNi₂ ends, before relaxing and in one cell of its face, in Ni, Y at 0.5 Å, Ni₃ at 2.0 Å"], "other_endings": ["in the same DFT with YNi₂ ending in Y, Ni₃ at 1.5 Å, which ranks 0.43 J/m² behind: contact potential −1.99 eV and work of separation 3.06 J/m², with a bare work function of 2.70 eV for YNi₂ and Ni–Ge nearest across (its joined cell's furthest atom, of Ge, moved 1.33 Å; less sure, for a rearranged joined cell)", "in the same DFT with YNi₂ ending in Y, Ni at 0.5 Å, Y at 1.0 Å, Ni₃ at 2.6 Å, which ranks 0.60 J/m² behind: contact potential −1.41 eV and work of separation 2.89 J/m², with a bare work function of 3.28 eV for YNi₂ and Ni–Ge nearest across (its joined cell's furthest atom, of Ge, moved 0.27 Å)"], "bonding": "shortest distance across 2.30 Å (Ni–Ge, the film's atom first); contacts within 1.17 times their covalent radii and 0.7 Å of both atoms' shortest: Ni–Ge 22.8 per nm² at 2.30–2.73 Å, Y–Ge 22.8 per nm² at 2.93–3.20 Å, Ni–Ti 4.6 per nm² at 3.14 Å, Y–Ti 9.1 per nm² at 3.20–3.52 Å", "structure": {"cell_A": [[5.016, 0.0, 0.0], [2.508, 4.37, 0.0], [0.0, 0.0, 38.4]], "symbols": "Ge Ti Ge Ge Ti Ge Ge Ti Ge Ge Ti Ge Ge Ti Ge Ge Ti Ge Y Ni Ni Ni Y Ni Y Ni Ni Ni Y Ni Y Ni Ni Ni Y Ni", "substrate_atoms": 18, "positions_from_the_learned_potential_A": [[3.77, 2.19, 6.84], [0.01, 0.0, 7.56], [1.26, 2.18, 8.05], [5.02, 4.36, 8.66], [3.76, 2.18, 9.61], [2.51, 4.37, 10.28], [6.27, 2.19, 10.93], [2.51, 0.0, 11.65], [3.76, 2.18, 12.38], [0.0, 0.0, 13.11], [6.27, 2.18, 13.85], [2.51, 0.0, 14.53], [3.76, 2.2, 15.14], [5.01, 0.01, 15.99], [1.24, 2.16, 16.84], [5.21, 4.36, 17.54], [3.71, 2.32, 17.79], [3.23, 2.37, 20.22], [3.19, 2.36, 31.56], [4.44, 0.16, 30.04], [5.69, 2.35, 30.04], [1.93, 0.16, 30.04], [3.19, 2.35, 28.52], [0.68, 0.9, 28.02], [5.69, 3.81, 27.52], [1.93, 1.62, 25.99], [3.19, 3.81, 25.99], [4.44, 1.63, 25.99], [5.7, 3.81, 24.49], [3.19, 2.36, 23.98], [0.69, 0.9, 23.25], [4.49, 3.11, 22.0], [3.2, 0.85, 21.95], [1.89, 3.12, 21.92], [0.74, 0.88, 19.73], [5.58, 3.78, 19.87]], "relaxed_positions_A": [[3.77, 2.19, 6.84], [0.01, 0.0, 7.56], [1.26, 2.18, 8.05], [5.02, 4.36, 8.66], [3.76, 2.18, 9.61], [2.51, 4.37, 10.28], [6.27, 2.19, 10.93], [2.51, 0.0, 11.65], [3.76, 2.18, 12.38], [0.0, 0.0, 13.11], [6.26, 2.18, 13.92], [2.52, 0.01, 14.55], [3.76, 2.22, 15.17], [5.0, 0.03, 16.01], [1.22, 2.16, 16.86], [5.2, 4.38, 17.57], [3.69, 2.34, 17.81], [3.24, 2.36, 20.27], [3.2, 2.35, 31.6], [4.45, 0.16, 30.09], [5.7, 2.34, 30.09], [1.94, 0.16, 30.09], [3.2, 2.34, 28.56], [0.69, 0.89, 28.07], [5.7, 3.8, 27.56], [1.94, 1.62, 26.04], [3.2, 3.8, 26.03], [4.45, 1.62, 26.04], [5.71, 3.81, 24.55], [3.19, 2.35, 24.01], [0.69, 0.9, 23.27], [4.5, 3.11, 22.05], [3.2, 0.84, 21.99], [1.89, 3.12, 21.96], [0.75, 0.88, 19.76], [5.55, 3.77, 19.91]], "largest_force_eV_per_A": 0.058}, "notes_on_the_results": {"warnings": ["The joined cell has rearranged, moving an atom of Ge in TiGe₂ by 2.6 Å, and another search could end elsewhere.", "The crystals have begun to react or mix, and the values include that. These atoms have lost at least half of their shortest bonds to their own crystal, and are bonded to the other: 1 Ge of TiGe₂ (from Ge to Ni)."]}, "run_times": ["structure search with the learned potential PET-MAD and D3 (36 atoms): 119 s on 16 vCPUs (AMD EPYC).", "r²SCAN+rVV10 relaxation of a slab in our DFT code, 7 runs (18 to 36 atoms): 21 to 91 s each on 16 vCPUs (AMD EPYC).", "r²SCAN+rVV10 single point of a slab in our DFT code, 7 runs (18 to 36 atoms): 20 to 108 s each on 16 vCPUs (AMD EPYC, Intel Xeon)."]}